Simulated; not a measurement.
{"formula": "TeO2", "space_group": "Pbca", "property": "point defect", "of": {"defect": "interstitial O"}, "method": {"name": "HSE06 supercell at one k-point, with the atoms held where r²SCAN+rVV10 left them after a search in PBEsol, and corrected for its size", "program": "VASP 6.6.1, with our DFT code for the band gap and the permittivities, and pydefect 0.10.1 for the correction", "known_error": "This sort of defect wasn't checked systematically, but donors' levels deeper than 0.1 eV were 0.3 eV from measured ones on average, and anion vacancies' 0.5 eV."}, "notes": ["Charges from 0 to −2 were calculated, in a supercell of 96 atoms whose images lie 11.2 Å apart. There, at one mean-value k-point, away from Γ, VASP relaxed eleven defect structures with PBEsol, and then, with r²SCAN+rVV10, the best at each charge that the defect held. A relaxation stops, often at its first step in the second functional, once it is predicted to gain under 4 meV more in the first or 8 meV in the second, and that gain is counted. One that runs out of steps may have up to 50 meV left. The size correction (after Kumagai and Oba) uses a static permittivity of 8 to 23 by axis.", "Only its likeliest places were calculated, so a lower one may have been missed. Only the nearest neighbours are listed, so longer bonds may be left out.", "The remaining notes are on the crystal's structure and ground state.", "A real form can lie above another if it is made at high pressure or temperature. DFT can also misrank two forms, as r²SCAN puts rutile above anatase, and hcp Co above bcc.", "The gap in r²SCAN+rVV10 is typically 20 to 30% too narrow, by our tests."], "caution": "Some of these results are doubtful; see the notes after them.", "structure": {"cell": {"a": 5.359, "b": 5.61, "c": 12.159}, "sites": [["Te", "8c", 0.0205, 0.123, 0.1177], ["O", "8c", 0.139, 0.1697, 0.9715], ["O", "8c", 0.2137, 0.0808, 0.6666]], "relaxed_in": "r²SCAN+rVV10", "starting_structure": "a measured one from the Crystallography Open Database"}, "values": {"host_band_gap_eV": 3.29, "stable_charges": [0, -2], "further_charges_may_be_stable": true, "transition_levels": [{"charges": "0/-2", "above_valence_band_eV": 1.95, "below_conduction_band_eV": 1.34}]}, "ground_state": {"method": "r²SCAN+rVV10", "program": "our DFT code", "energy_above_hull_meV_per_atom": 7, "magnetic_order": "none"}, "notes_on_the_results": {"notes": ["VASP then ran HSE06 on four of the defect's structures and on the perfect cell, with the atoms held. Those are the states that were stable in r²SCAN or might become so, and the hybrid hasn't tested any other charge. The valence-band top is the perfect cell's highest level, moved by r²SCAN's step from its k-point to the true top, and the gap of 3.3 eV is HSE06's by our DFT code. These values leave out spin–orbit coupling, which narrows the ground state's gap by 0.07 eV.", "As the Fermi level rises through the gap, the defect's charge goes from 0 to −2. (0/−2) lies 1.95 eV above the valence-band top and 1.34 eV below the conduction-band bottom. It takes more than one electron at once (negative U), and there the charge −1 lies 0.47 eV higher. No positive state was found to be stable in the gap.", "Counting from the valence-band top, the study from r²SCAN+rVV10's energies, in the same gap, has (0/−2) at 1.91 eV.", "At a charge of −2, it has 2 Te at 1.95 to 2.08 Å, and one O atom has moved 0.8 Å away from it. At a charge of 0, it has 1 Te at 1.80 Å.", "At a charge of −2, HSE06 leaves a force of 0.7 eV/Å, net of any in the perfect cell, on an atom, so that state might gain up to some tenths of an eV by relaxing.", "No run was made at a positive charge, since the search stops where PBEsol shows no level of the defect's own for more holes, so such a state isn't ruled out.", "HSE06 often makes so wide a gap too narrow, by a few tenths of an eV or, in the widest, by over 2 eV, so levels may lie further from one edge or both than is given, and one just inside the true gap may be missed.", "The remaining notes are on the crystal's structure and ground state.", "The crystal lies 7 meV per atom above another structure of this formula, a measured one (COD 1530871) in space group P4_32_12, whose strongest bonds, judged by their lengths, form a three-dimensional network."]}, "run_times": {"this_property": ["Our DFT code, r²SCAN single point, 2 runs (24 atoms): 9 s (24 k-points) and 24 s (100 k-points) on 4 vCPUs (AMD EPYC).", "Our DFT code, r²SCAN single point with band energies (24 atoms, 24 k-points, bands at 70 k-points): 13 s on 16 vCPUs (AMD EPYC).", "Our DFT code, r²SCAN single point with band energies, 2 runs (24 atoms): 12 s (24 k-points, bands at 12 k-points) and 24 s (64 k-points, bands at 4 k-points) on 4 vCPUs (AMD EPYC).", "Our DFT code, HSE06 single point with band energies (24 atoms, 24 k-points, bands at 1 k-point): 91 s on 16 vCPUs (AMD EPYC).", "Our DFT code, r²SCAN DFPT Γ-point phonons, permittivity and Born charges with their ground state (24 atoms, 48 k-points, further k-points of its own for the field's response): 84 s on 16 vCPUs (AMD EPYC).", "pydefect, finite-size charge corrections, 16 runs: 2 to 4 s each on 4 vCPUs (AMD EPYC), summing to 49 s.", "Its runs, timed or not, include those on the perfect crystal, and the semilocal search for the defect's structures."]}}